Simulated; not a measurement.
{"formula": "C4H18B12", "space_group": "C2/c", "property": "orbital make-up of the electronic states", "method": {"name": "r²SCAN+rVV10, with Löwdin's projections of the states", "program": "our DFT code", "known_error": "In our tests on 61 crystals, our DFT code and VASP agreed within 0.05 eV on a centre and 1 point on a share nine times in ten, but another choice of orbitals often changes a share by 10 to 60% of itself, and typically moves a centre by 0.1 eV, or by 0.3 for an early metal's d and 0.7 for a metal's p."}, "notes": ["Our DFT code projects the states on free atoms' orbitals, made orthogonal by Löwdin's method, and our own script averages over energy, so counts and shares are approximate.", "A shell's centre is the mean energy of the middle 80% of its filled states, over all its element's atoms, and its marks are the means around their 10% and 90% points. Its count includes its share of the bonds, so a formally empty shell has one too.", "Energies are from the valence-band top, and states are counted down to −12 eV, or −17 for C 2p and B 2p. A shell may have gaps between its marks, so its centre is a mean and needn't be a level. Weight in a distant band can pull a mark far out, and the centre too.", "The shares of the highest filled and the lowest empty state are means over any states that are degenerate with them. Those within 0.3 eV can differ, since a flatter band nearby can outweigh that state.", "The rest of the states lies in shells that aren't named, such as most elements' outer s, or in no orbital, as between the atoms.", "The remaining notes are on the crystal's structure and ground state.", "In a crystal of molecules, the gap in r²SCAN+rVV10 was typically 35 to 45% narrower than by G₀W₀ in our tests."], "structure": {"cell": {"a": 14.534, "b": 7.452, "c": 11.58, "beta": 114.41}, "sites": [["C", "8f", 0.101, 0.0751, 0.3068], ["C", "8f", 0.1883, 0.0545, 0.8683], ["H", "8f", -0.0014, 0.1286, 0.6255], ["H", "8f", 0.0853, 0.4929, 0.1125], ["H", "8f", 0.1016, 0.2209, 0.5094], ["H", "8f", 0.0968, 0.4154, 0.8779], ["H", "8f", 0.1334, 0.1205, 0.1144], ["H", "8f", 0.2092, 0.0612, 0.9702], ["H", "8f", 0.1664, 0.1887, 0.8291], ["H", "8f", 0.2262, 0.3084, 0.3643], ["H", "8f", 0.254, -0.0103, 0.3537], ["B", "8f", 0.0005, 0.0118, 0.1739], ["B", "8f", 0.0544, 0.2354, 0.3985], ["B", "8f", 0.0564, 0.4543, 0.3202], ["B", "8f", 0.0568, 0.3971, 0.1729], ["B", "8f", 0.0835, 0.8277, 0.667], ["B", "8f", 0.1374, 0.2881, 0.3125]], "relaxed_in": "r²SCAN+rVV10", "starting_structure": "a measured one from the Crystallography Open Database"}, "values": {"filled_shells": {"C 2p": {"electrons_per_atom": 3.2, "centre_eV": -4.4, "lower_mark_eV": -9.7, "upper_mark_eV": -1.6}, "H 1s": {"electrons_per_atom": 0.9, "centre_eV": -3.07, "lower_mark_eV": -7.6, "upper_mark_eV": -0.9}, "B 2p": {"electrons_per_atom": 2.3, "centre_eV": -3.38, "lower_mark_eV": -10.0, "upper_mark_eV": -0.6}}, "shares_within_0.3_eV_of_the_valence_band_top_percent": {"B 2p": 73, "H 1s": 16, "C 2p": 8, "the rest": 2}, "shares_within_0.3_eV_of_the_conduction_band_bottom_percent": {"B 2p": 65, "C 2p": 27, "H 1s": 4, "the rest": 4}, "shares_of_the_highest_filled_state_percent": {"B 2p": 76, "H 1s": 16, "C 2p": 6, "the rest": 2}, "shares_of_the_lowest_empty_state_percent": {"B 2p": 66, "C 2p": 26, "H 1s": 4, "the rest": 4}}, "ground_state": {"method": "r²SCAN+rVV10", "program": "our DFT code", "energy_above_hull_meV_per_atom": 48, "magnetic_order": "none"}, "notes_on_the_results": {"notes": ["The remaining notes are on the crystal's structure and ground state.", "Its volume ends 8% smaller than in the measured structure from which it began. The calculation leaves out thermal and zero-point expansion."]}, "run_times": {"this_property": ["Our DFT code, r²SCAN+rVV10 single point with density of states (68 atoms, 4×4×4 k-mesh, 9×9×9 k-mesh for the density of states): 2.6 min on 16 vCPUs (AMD EPYC)."]}}